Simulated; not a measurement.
{"formula": "InGa2Sb3", "space_group": "Cc", "property": "point defect", "of": {"defect": "interstitial H"}, "method": {"name": "r²SCAN+rVV10 supercell at one k-point, searched from several starting structures in PBEsol, corrected for its size, and set against HSE06's band edges", "program": "VASP 6.6.1, with our DFT code for the band edges and the permittivity, and pydefect 0.10.1 for the correction", "known_error": "Hydrogen's levels were 0.07 eV from measured ones on average in eight semiconductors; formation energies were 0.5 eV off for Schottky and Frenkel pairs, nearly all in halides, and a like calculation of neutral oxygen vacancies was 0.8 eV off."}, "notes": ["Charges from +1 to −1 were calculated, in a supercell of 48 atoms whose images lie 11.7 Å apart. There, at one mean-value k-point, away from Γ, VASP relaxed eleven defect structures with PBEsol, and then, with r²SCAN+rVV10, the best at each charge that the defect held. A relaxation stops, often at its first step in the second functional, once it is predicted to gain under 4 meV more in the first or 8 meV in the second, and that gain is counted. One that runs out of steps may have up to 50 meV left. The size correction (after Kumagai and Oba) uses a static permittivity of 14.4 to 15.1 by axis, from our DFT code's perturbation theory with r²SCAN. That functional gives this crystal a direct gap of only 0.32 eV, so the permittivity is a rough one, from a coarse k-mesh that avoids the points of high symmetry.", "H₂ is taken as no richer than at 1000 K and 1 bar, and all else is at 0 K.", "Only its likeliest places were calculated, so a lower one may have been missed. Only the nearest neighbours are listed, so longer bonds may be left out.", "The remaining notes are on the crystal's structure and ground state.", "The ground state's two gaps alone don't show whether spin–orbit coupling has inverted the bands.", "With spin–orbit coupling a gap in r²SCAN+rVV10 is usually too narrow, unless the bands are inverted, so it needn't be nearer the real one than the gap without."], "caution": "The crystal's structure or ground state is in some doubt; see the notes after the results.", "values": {"host_band_gap_eV": 0.64, "stable_charges": [1, -1], "transition_levels": [{"charges": "+1/-1", "above_valence_band_eV": 0.41, "below_conduction_band_eV": 0.24}], "formation_energy_with_fermi_level_at_valence_band_top_eV": {"+1": 1.59, "-1": 2.41}, "formation_energy_with_fermi_level_in_mid_gap_eV": 1.91, "growth_for_these_energies": {"favours_the_defect": "most", "chemical_potentials_from_elements_at_0_K_eV": {"H": -0.71}, "in_equilibrium_with": ["H₂ gas at 1000 K and 1 bar"]}}, "structure": {"cell": {"a": 7.64, "b": 13.249, "c": 7.629, "beta": 109.3}, "sites": [["In", "4a", 0, 0.0855, 0], ["Ga", "4a", 0.0002, 0.4168, -0.0002], ["Ga", "4a", 0.4995, 0.246, 0.9993], ["Sb", "4a", 0.3652, 0.4079, 0.1119], ["Sb", "4a", 0.3684, 0.2412, 0.6294], ["Sb", "4a", 0.3898, 0.0817, 0.1312]], "relaxed_in": "r²SCAN+rVV10", "starting_structure": "a calculated one from the Alexandria database"}, "ground_state": {"method": "r²SCAN+rVV10", "program": "our DFT code", "energy_above_hull_meV_per_atom": 7, "magnetic_order": "none"}, "notes_on_the_results": {"notes": ["Aligned by the mean electrostatic potential, HSE06's valence-band top lies 0.14 eV below r²SCAN+rVV10's, and its conduction-band bottom 0.20 eV above r²SCAN+rVV10's, whose gap is 0.31 eV with the supercell's settings. These values leave out spin–orbit coupling, which narrows the ground state's gap by 0.22 eV. Unless it is said below, a deep level stays put while those edges move, so its depth changes by that edge's shift.", "The level (+1/−1) takes more than one electron at once (negative U), and there the charge 0 lies 0.23 eV higher by a hydrogen-like estimate.", "At a charge of +1, it has 1 Sb at 1.74 Å and 1 Ga at 1.85 Å. At a charge of −1, it has 1 Ga at 1.57 Å, and one Ga atom has moved 1.1 Å towards it.", "The remaining notes are on the crystal's structure and ground state.", "In r²SCAN+rVV10, a gap as narrow as this crystal's is often half the real one, or less."]}, "run_times": {"this_property": ["Our DFT code, r²SCAN single point, 2 runs (12 atoms): 6 s (3×3×3 k-mesh) and 38 s (5×5×5 k-mesh) on 4 vCPUs.", "Our DFT code, r²SCAN single point with band energies, 4 runs (12 atoms, 4×4×4 k-mesh): from 13 s (bands at 4 k-points) to 68 s (bands at 94 k-points) on 4 vCPUs, summing to 1.9 min.", "Our DFT code, HSE06 single point with band energies (12 atoms, 36 k-points, bands at 1 k-point): 3.6 min on 16 vCPUs (Intel Xeon).", "Our DFT code, r²SCAN DFPT permittivity and Born charges with their ground state (12 atoms, 3×3×3 k-mesh): 8.5 min on 4 vCPUs (AMD EPYC 9R45).", "Our DFT code, r²SCAN DFPT Γ-point phonons with their ground state (12 atoms, 3×3×3 k-mesh): 3.0 min on one H100 GPU.", "pydefect, finite-size charge corrections, 16 runs: 2 to 3 s each on 4 vCPUs (AMD EPYC), summing to 38 s.", "Its runs, timed or not, include those on the perfect crystal, and any on an element, but not those behind its hull of competing phases."]}}